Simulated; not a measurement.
{"formula": "CuZnW2O8", "space_group": "P1", "property": "relaxed structure and formation energy", "method": {"name": "r²SCAN", "program": "dft", "known_error": "On oxides and halides in our tests, it missed measured formation enthalpies by 0.07 eV per atom and volumes by 1% on average. Its competing phases and elements may have used any of our builds. Put on one zero, their energies agreed within 0.13 meV per atom in nine of ten, but about one magnetic run in fifty ended in another state."}, "notes": ["A learned potential took the relaxation's first steps, and DFT finished it. No distortion of lower symmetry was looked for, except any that an order of spins or orbitals brings, so the crystal may be unstable against one.", "The values with spin–orbit coupling rest on a further run, with no atom moved and the spins started along c. All the others leave it out.", "The hull is built from a list of measured and predicted phases of these elements, in the same method. Most of those were relaxed by a learned potential and then loosely by DFT, which in a few left the potential's cell as it was.", "In our tests the cohesive energies of 22 transition metals missed by 0.4 eV per atom on average, and a compound carries its elements' errors in proportion.", "A label such as W1 counts that element's sites, in the structure's order.", "The formation energy is relative to fcc Cu, hcp Zn, bcc W and O₂ molecules.", "Our list of phases has no other structure of this formula, so none was compared.", "The relaxed crystal is itself among the listed phases, one from the Materials Project.", "Its gap is called direct or indirect in the zone of the magnetic cell, which is twice as large as the crystal's primitive cell and folds its bands.", "r²SCAN can choose the wrong magnetic order, or give one to a crystal that really has none."], "caution": "Some of these results are doubtful; see the notes after them.", "values": {"formation_energy_eV_per_atom": -1.962, "energy_above_hull_meV_per_atom": 8, "cohesive_energy_eV_per_atom": 5.63, "band_gap_eV": 1.19, "gap_is_direct": false, "least_direct_gap_eV": 1.27, "density_g_per_cm3": 7.83, "volume_Å3_per_atom": 11.03, "magnetic_order": "antiferromagnetic", "kind_of_order_is_decided_in_this_method": true, "net_moment_μB_per_formula_unit": 0.0, "formation_energy_with_spin_orbit_eV_per_atom": -1.953, "band_gap_with_spin_orbit_eV": 1.17, "dimensions_of_bonding": 3, "is_polar": true, "nearest_neighbours_Å": {"W–O": 1.77, "Cu–O": 1.96, "Zn–O": 2.01}, "neighbours": {"Cu": "6 O (4 at 1.96 to 2.01 and 2 at 2.32 to 2.36 Å) [CuO₆ octahedron, uneven bonds, angles 80 to 101°]", "Zn": "6 O (5 at 2.01 to 2.15 and 1 at 2.53 Å) [ZnO₆ octahedron, uneven bonds, angles 74 to 108°; 1 more O at 2.95 Å]", "W1 and W2": "6 O at 1.77 to 2.23 Å [WO₆ octahedron, uneven bonds, angles 74 to 105°]", "O1 and O8": "1 W at 1.82 to 1.83 Å, 1 Cu at 1.98 to 2.01 Å and 1 Zn at 2.04 to 2.15 Å", "O2": "1 W at 1.78 Å, 1 Cu at 1.96 Å (W–O–Cu 134°) and 1 Zn at 2.53 Å", "O3": "2 W at 1.94 and 2.07 Å and 1 Zn at 2.01 Å", "O4": "2 W at 1.84 and 2.15 Å and 1 Cu at 2.32 Å", "O5": "2 W at 1.87 and 2.23 Å and 1 Zn at 2.03 Å", "O6": "1 Cu at 1.96 Å and 2 W at 1.97 and 2.09 Å", "O7": "1 W at 1.77 Å, 1 Zn at 2.02 Å (W–O–Zn 131°) and 1 Cu at 2.36 Å"}, "shortest_distances_of_other_pairs_Å": {"Cu–Zn": 3.09, "W–W": 3.21, "Zn–W": 3.4, "Cu–W": 3.44}, "lowest_mixture_of_other_formulas": [{"formula": "ZnWO4", "space_group": "P2/c", "share_of_atoms": 0.5, "formation_energy_eV_per_atom": -2.141, "structure_is_from": "the Materials Project"}, {"formula": "WO3", "space_group": "Pbcn", "share_of_atoms": 0.333, "formation_energy_eV_per_atom": -2.313, "structure_is_from": "the Materials Project"}, {"formula": "CuO", "space_group": "C2/c", "share_of_atoms": 0.167, "formation_energy_eV_per_atom": -0.771, "structure_is_from": "the Materials Project"}], "energy_above_that_mixture_meV_per_atom": 8}, "structure": {"cell": {"a": 4.688, "b": 4.884, "c": 5.808, "alpha": 88.83, "beta": 85.09, "gamma": 88.15}, "sites": [["Cu", "1a", 0, 0, 0], ["Zn", "1a", 0.9919, 0.485, 0.6511], ["W", "1a", 0.4917, 0.5083, 0.1599], ["W", "1a", 0.5128, 0.0003, 0.5175], ["O", "1a", 0.2388, 0.149, 0.7252], ["O", "1a", 0.2492, 0.6704, 0.9769], ["O", "1a", 0.289, 0.6886, 0.4508], ["O", "1a", 0.2891, 0.2024, 0.2498], ["O", "1a", 0.7225, 0.3128, 0.4427], ["O", "1a", 0.7217, 0.8235, 0.2225], ["O", "1a", 0.7504, 0.8315, 0.6982], ["O", "1a", 0.7666, 0.3416, 0.9657]], "relaxed_in": "r²SCAN", "before_relaxation": {"source": "a calculated one from the Materials Project", "space_group": "P1", "cell": {"a": 4.745, "b": 5.011, "c": 5.883, "alpha": 88.35, "beta": 86.01, "gamma": 87.15}, "sites": [["Cu", "1a", 0, 0, 0], ["Zn", "1a", 0.9904, 0.4943, 0.6629], ["W", "1a", 0.4982, 0.5107, 0.1701], ["W", "1a", 0.5048, 0.0051, 0.5119], ["O", "1a", 0.236, 0.1532, 0.726], ["O", "1a", 0.2457, 0.6707, 0.98], ["O", "1a", 0.2871, 0.6916, 0.4528], ["O", "1a", 0.2904, 0.2023, 0.2495], ["O", "1a", 0.7197, 0.319, 0.4469], ["O", "1a", 0.7219, 0.8257, 0.2238], ["O", "1a", 0.7506, 0.836, 0.6987], ["O", "1a", 0.7668, 0.3421, 0.9689]]}}, "notes_on_the_results": {"notes": ["Through its 6 O, Cu shares edges with 2 Zn, and corners with 8 W. Through its 6 O, Zn shares edges with 2 Cu, and corners with 8 W. Through its 6 O, each W shares edges with 2 W, and corners with 4 Cu and 4 Zn.", "Without a U, the gap in r²SCAN of a compound with moments on an open d shell can be several times too narrow."]}, "run_times": {"relaxation_and_ground_state": ["The learned potential PET-MAD, first guess at the structure, which DFT may not use (12 atoms): 12 s on 4 vCPUs (AMD EPYC).", "r²SCAN single point, 2 runs (12 atoms): 21 s (140 k-points, light settings) and 62 s (72 k-points, spin-polarised) on 4 vCPUs.", "r²SCAN single point, 14 runs (spin-polarised): from 12 s (12 atoms, 140 k-points, light settings) to 49 s (24 atoms, 144 k-points) on 16 vCPUs (AMD EPYC), summing to 4.8 min.", "r²SCAN relaxation (12 atoms, 140 k-points, spin-polarised, 7 steps): 33 s on 16 vCPUs (AMD EPYC).", "r²SCAN single point with band energies, 3 runs (24 atoms, spin-polarised): from 15 s (24 k-points, bands at 14 k-points) to 98 s (144 k-points, bands at 155 k-points) on 16 vCPUs (AMD EPYC), summing to 2.7 min.", "r²SCAN+SOC single point with band energies (24 atoms, 24 k-points, bands at 14 k-points): 1.8 min on 16 vCPUs (AMD EPYC).", "Together these used 2.7 vCPU-hours."]}}